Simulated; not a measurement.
{"material": "amorphous Ge₁₁Se₈₁S₈", "family": "infrared chalcogenide glasses", "design": {"base": "Se", "second": "Ge", "second_percent": 11, "third": "S", "third_percent": 8, "fourth": null, "fourth_percent": 0}, "nominal_atomic_percent": {"Ge": 11.0, "S": 8.0, "Se": 81.0}, "method": "One cell of this glass, which learned potentials quenched from the melt and DFT then relaxed. One cell's values scatter about the glass's. The melts were cooled under a load, which was chosen to bring six trial glasses near their measured densities. So fast a quench leaves more disorder than a real glass has, and the composition may really crystallise or unmix. VASP then calculated the cells in r²SCAN+rVV10 at one k-point, without spin. A cell counts as relaxed if no force is over 0.15 eV/Å. A learned potential proposes how the ions follow a strain or a field, and directions in which it slides are pinned. That can leave one cell's modulus a fifth too high. The moduli are Voigt's averages, an upper bound. Neighbours are counted within 0.4 Å of the sum of their covalent radii but not across four-membered rings, and their means are over the atoms. The mean bond length averages each kind of bond's median. The formation energy is from the elements' crystals and molecules, whose runs had their own cutoff and k-meshes, with no correction. The electrons' responses are plain r²SCAN's. The spectrum is of independent electrons on a finer mesh, with the empty bands raised by HSE06's shift. Tauc's line is fitted where α is 100,000 to 400,000 per cm. The index is at 1550 nm, from that spectrum alone. The index leaves out the defects' absorption, below the Tauc gap or under 0.25 eV in r²SCAN. A nearly gapless cell's index can be a fifth from the others'.", "check_against_measurements": {"summary": "Against measurements on chalcogenide films and glasses, this method's mean error, and its root-mean-square error in a change, were: density 3% low and 4% (32 cases, and 1 with no value); Young's modulus 14% low and 20% (32 cases); index 7% high and 11% (18 cases); dielectric constant κ 4% high and 24% (8 cases, and 2 with no value); Tauc gap 22% low and 29% (27 cases). Over amorphous materials of all sorts, they were 1% high and 2% for 50 bond lengths, and 1% high and 13% for 53 coordination numbers. Between like materials the Tauc gap did no better than predicting no change. There were too few cases to judge dielectric constant κ. No formation energy or thermal conductivity was compared.", "properties": {"density": {"bar": "met", "least_change_taken_as_resolved": "10%"}, "Young's modulus": {"bar": "missed, with an error in a change of 20%, against a bar of 13% and 44% for predicting no change", "least_change_taken_as_resolved": "22%"}, "refractive index": {"bar": "missed, with an error in a change of 11%, against a bar of 3.5% and 22% for predicting no change", "least_change_taken_as_resolved": "13%"}, "mean bond length": {"bar": "missed, with an error in a change of 2.7% among films, against a bar of 2% and 22% for predicting no change", "least_change_taken_as_resolved": "4%"}, "mean coordination number": {"bar": "missed, with an error in a change of 13% (15% among films), against a bar of 10% and 69% for predicting no change", "least_change_taken_as_resolved": "17%"}}, "failed": {"Tauc gap, between like materials": "an error in a change of 29%, against a bar of 9% and 24% for predicting no change"}}, "atoms_in_the_cell": {"Ge": 11, "S": 8, "Se": 81}, "density_g_per_cm3": 3.97, "youngs_modulus_gpa": 11.154, "mean_coordination": 2.22, "mean_bond_length_angstrom": 2.347, "formation_energy_ev_per_atom": -0.016, "bulk_modulus_gpa": 9.219, "shear_modulus_gpa": 4.295, "failures": [], "structure_from_the_learned_potential": {"cubic_cell_side_angstrom": 14.519, "positions_angstrom": {"Ge": [[6.587, 8.372, 5.367], [8.755, 0.652, 11.028], [2.953, 8.621, 5.328], [14.018, 14.41, 1.192], [2.354, 7.777, 2.481], [12.622, 5.756, 11.812], [6.63, 12.946, 9.335], [6.309, 10.095, 10.096], [6.931, 8.41, 2.373], [1.706, 13.181, 13.326], [10.259, 3.435, 12.255]], "S": [[1.065, 8.108, 8.016], [2.553, 5.196, 9.111], [6.181, 6.841, 3.783], [9.295, 5.368, 11.667], [3.289, 9.637, 3.366], [8.871, 4.688, 6.578], [6.75, 1.635, 11.092], [6.532, 11.074, 8.081]], "Se": [[8.558, 8.175, 6.684], [10.65, 6.994, 12.368], [0.262, 8.192, 1.442], [6.872, 1.937, 5.563], [12.868, 5.5, 4.195], [8.95, 13.287, 9.643], [5.613, 14.474, 3.327], [10.151, 11.649, 0.937], [12.566, 4.809, 9.646], [2.144, 2.344, 0.948], [2.306, 12.399, 4.533], [2.234, 6.518, 4.494], [5.321, 0.121, 8.316], [9.784, 4.346, 2.77], [4.891, 12.745, 1.936], [6.733, 1.958, 8.897], [3.601, 12.143, 7.969], [13.192, 14.128, 10.573], [0.039, 6.897, 12.527], [4.753, 8.398, 6.858], [7.976, 10.856, 0.37], [13.273, 14.24, 4.672], [12.28, 9.719, 13.415], [8.446, 9.252, 10.652], [11.548, 10.278, 7.426], [1.058, 0.968, 2.613], [8.907, 12.296, 5.803], [3.87, 5.1, 7.391], [11.803, 0.683, 1.422], [9.62, 14.441, 6.444], [3.956, 6.827, 0.972], [0.036, 1.497, 10.286], [5.768, 1.714, 1.643], [12.622, 1.964, 5.403], [13.247, 9.678, 11.309], [14.29, 6.585, 7.069], [5.261, 3.687, 2.596], [3.846, 4.289, 10.705], [3.372, 5.594, 12.612], [7.152, 4.217, 5.217], [12.092, 4.449, 2.266], [9.123, 7.872, 1.611], [14.242, 2.499, 6.917], [1.38, 3.322, 5.343], [11.279, 11.936, 13.46], [7.012, 10.211, 3.929], [1.227, 4.985, 13.341], [11.445, 13.812, 3.299], [8.159, 6.229, 7.947], [2.328, 0.867, 10.156], [10.297, 2.227, 10.22], [13.887, 9.021, 3.461], [12.039, 7.674, 3.898], [14.493, 0.295, 13.454], [6.082, 6.865, 11.464], [5.335, 8.691, 0.584], [7.398, 8.442, 12.612], [1.714, 12.051, 11.181], [8.946, 1.207, 4.641], [3.781, 14.306, 13.436], [9.328, 0.116, 13.264], [3.366, 2.973, 6.463], [3.254, 1.718, 12.163], [14.049, 12.067, 1.656], [1.643, 11.704, 0.675], [6.436, 12.623, 0.155], [1.874, 14.425, 5.665], [12.257, 6.646, 8.217], [1.232, 9.744, 6.545], [2.791, 4.106, 2.219], [10.785, 11.002, 5.319], [12.44, 3.764, 13.091], [4.314, 12.064, 5.656], [12.531, 13.752, 8.353], [8.97, 2.339, 13.939], [8.804, 5.613, 1.079], [1.084, 9.882, 11.624], [4.622, 8.414, 10.433], [5.668, 12.031, 11.292], [13.425, 11.663, 7.72], [1.576, 13.436, 7.769]]}}, "structure_relaxed_by_dft": {"cubic_cell_side_angstrom": 14.608, "positions_angstrom": {"Ge": [[6.905, 8.289, 5.194], [8.638, 0.735, 11.255], [3.259, 8.606, 5.371], [0.292, 14.365, 1.423], [2.529, 7.672, 2.581], [12.749, 5.822, 11.838], [6.447, 13.073, 9.363], [6.219, 10.144, 9.962], [7.001, 8.422, 2.184], [1.708, 13.072, 13.227], [10.428, 3.453, 12.33]], "S": [[1.206, 8.1, 8.011], [2.071, 5.063, 9.165], [6.37, 6.797, 3.595], [9.462, 5.376, 11.637], [3.479, 9.572, 3.363], [8.544, 4.625, 7.704], [6.672, 1.799, 11.318], [6.506, 11.244, 8.013]], "Se": [[8.954, 7.978, 6.383], [10.757, 6.995, 12.403], [0.415, 8.072, 1.568], [6.787, 2.261, 5.575], [12.261, 5.486, 4.493], [8.742, 13.463, 9.816], [6.558, 14.479, 2.892], [9.981, 11.778, 1.077], [12.76, 4.933, 9.642], [2.356, 2.476, 0.816], [2.492, 12.442, 4.277], [2.435, 6.486, 4.644], [5.157, 0.261, 8.494], [9.181, 4.486, 2.86], [5.304, 12.758, 1.928], [6.612, 2.071, 9.121], [3.353, 12.586, 7.805], [13.093, 14.088, 10.834], [14.518, 7.074, 12.79], [5.16, 8.32, 6.787], [8.034, 10.816, 0.094], [12.857, 14.404, 5.669], [12.474, 10.028, 13.816], [8.39, 9.371, 10.553], [11.441, 10.34, 7.356], [2.537, 0.385, 1.944], [8.865, 12.538, 5.779], [3.477, 5.174, 7.492], [13.276, 1.256, 2.28], [9.298, 0.078, 6.606], [4.064, 6.763, 0.97], [14.402, 1.378, 10.396], [6.045, 1.622, 1.283], [12.417, 2.065, 6.304], [13.026, 9.862, 11.555], [14.401, 6.726, 6.982], [5.584, 3.672, 2.132], [3.352, 4.223, 10.782], [3.252, 5.688, 12.616], [7.072, 4.501, 5.979], [11.52, 4.225, 2.679], [9.137, 7.85, 1.269], [14.423, 2.673, 7.21], [1.202, 3.256, 5.299], [11.492, 12.229, 13.998], [7.247, 10.174, 3.784], [1.177, 5.257, 13.63], [11.962, 14.371, 3.516], [8.218, 6.702, 8.252], [2.084, 0.846, 10.045], [10.275, 2.177, 10.346], [14.006, 8.818, 3.577], [11.979, 7.715, 3.699], [14.596, 0.021, 13.688], [6.095, 6.812, 11.256], [5.313, 8.683, 0.489], [7.446, 8.316, 12.438], [1.508, 12.098, 11.032], [8.943, 1.548, 4.786], [3.796, 14.215, 13.145], [9.281, 0.215, 13.488], [3.211, 3.061, 6.457], [3.032, 1.578, 12.102], [0.063, 12.028, 1.828], [1.848, 11.447, 0.391], [6.344, 12.447, 14.46], [2.05, 0.07, 4.978], [12.425, 6.793, 8.236], [1.575, 9.756, 6.634], [3.148, 3.851, 2.485], [10.806, 11.29, 5.294], [12.662, 3.77, 13.032], [4.338, 12.124, 5.671], [12.302, 13.588, 8.687], [9.187, 2.482, 14.127], [8.652, 5.596, 0.866], [0.793, 9.954, 11.521], [4.593, 8.4, 10.351], [5.402, 11.976, 11.204], [13.336, 11.576, 7.931], [1.486, 13.945, 7.176]]}}, "run_times": ["melt and quench on a learned NEP in LAMMPS, and an anneal on PET-MAD-S 1.6, 6 runs (100 atoms): 996 to 1,367 s each on 4 vCPUs (AMD EPYC).", "r²SCAN+rVV10 relaxation in VASP, 6 runs (100 atoms): 640 to 2,615 s each on 16 vCPUs (AMD EPYC, Intel Xeon).", "r²SCAN response to a field in VASP, 4 runs (100 atoms): 1,544 to 3,006 s each on 16 vCPUs (AMD EPYC, Intel Xeon).", "r²SCAN+rVV10 elastic constants in VASP, 6 runs (100 atoms): 796 to 1,632 s each on 16 vCPUs (AMD EPYC, Intel Xeon).", "HSE06 levels in VASP, 4 runs (100 atoms): 184 to 284 s each on 16 vCPUs (AMD EPYC, Intel Xeon).", "r²SCAN optical spectrum in VASP, 4 runs (100 atoms): 645 to 1,592 s each on 16 vCPUs (AMD EPYC, Intel Xeon).", "r²SCAN+rVV10 force constants in VASP, 3 runs (100 atoms): 587 to 847 s each on 16 vCPUs (AMD EPYC, Intel Xeon)."]}